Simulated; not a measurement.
{"formula": "RbC2N2I3", "space_group": "Pmmn", "property": "band gap", "method": {"name": "HSE06, without phonons or spin–orbit coupling, but for the values that name the coupling", "program": "dft", "known_error": "In our tests on 150 semiconductors to which it gave 1 to 4 eV, HSE06 missed the measured gap by 0.3 eV on average, and was up to about 1 eV too narrow in ionic ones."}, "notes": ["The change that spin–orbit coupling makes to the gap is from HSE06 made self-consistent with it.", "In our tests on 16 gaps under 4 eV, HSE06 with the coupling was 0.2 eV narrower than measured on average, and it can be 1 eV narrower in an ionic crystal.", "Coordinates of k are in the reciprocal axes of the conventional cell."], "values": {"band_gap_eV": 3.99, "gap_type": "indirect", "valence_top_at": "Γ", "conduction_bottom_at": "zone-boundary point k = (0, 0, 0.5)", "least_direct_gap_eV": 4.29, "least_direct_gap_at": "Γ", "band_gap_with_spin_orbit_eV": 3.84, "least_direct_gap_with_spin_orbit_eV": 4.13}, "structure": {"origin_choice": 2, "cell": {"a": 6.667, "b": 16.043, "c": 4.323}, "sites": [["Rb", "2a", 0.25, 0.25, 0.1505], ["C", "4e", 0.25, 0.0483, 0.7152], ["N", "4e", 0.25, 0.1163, 0.6229], ["I", "2b", 0.25, 0.75, 0.2322], ["I", "4e", 0.25, 0.57, 0.8946]], "relaxed_in": "r²SCAN+rVV10", "starting_structure": "a calculated one from the Materials Project"}, "ground_state": {"method": "r²SCAN+rVV10", "program": "dft", "energy_above_hull_meV_per_atom": 452, "band_gap_eV": 3.32, "band_gap_with_spin_orbit_eV": 3.18, "magnetic_order": "none"}, "run_times": {"this_property": ["HSE06 single point with band energies, 2 runs (16 atoms): 14 s (12 k-points, bands at 1 k-point) and 20 s (18 k-points, bands at 8 k-points) on 16 vCPUs (AMD EPYC).", "HSE06+SOC single point with band energies (16 atoms, 12 k-points, bands at 1 k-point): 41 s on 32 vCPUs (AMD EPYC).", "Together these used 31 vCPU-minutes."]}}